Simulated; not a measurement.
{"formula": "Ba2ZnGeO", "space_group": "P2_1/m", "property": "lattice thermal conductivity", "of": {"temperature_K": 300}, "method": {"name": "the phonons' Boltzmann equation with three-phonon, four-phonon and isotope scattering, and wave-like tunnelling between branches, on forces from r²SCAN+rVV10", "program": "The DFT code, phono3py 4.13 and FourPhonon 1.3, with our own scripts for the force constants", "known_error": "In our test of r²SCAN near 300 K on 7 crystals with such strongly damped phonons, it was typically a factor of 1.4 from the measured value, and mostly too low."}, "notes": ["The crystal is taken as perfectly ordered, and any mixing of its elements on one kind of site, as in a solid solution, would usually lower the conductivity, and greatly if their masses differ widely.", "The conductivity is a mean over directions, for the perfect lattice as it is at 0 K, whether or not that survives to this temperature.", "The force constants were fitted to the forces in 142 randomly displaced supercells, with Born charges found by perturbation theory with r²SCAN.", "The strongest bonds set the cubic forces' share, which says little of a loosely held atom.", "The carriers' medians are weighted by the heat that each mode carries, and that of the free path needn't be the product of the other two. These medians follow whichever modes still carry the heat, so more scattering can raise them.", "Branches are counted from the lowest at each wavevector.", "The phonons' mesh has 945 wavevectors, and a listed mode's share of the heat is that of all its equivalent wavevectors together. The modes nearest Γ also stand for the longer waves that the mesh misses, so their shares, and those of the lowest frequencies, depend on the mesh.", "Tunnelling between branches is in the conductivity, and is left out of the shares of the heat and of the medians.", "An element's sites are numbered in the order in which the structure lists them.", "Wavevectors q are in the reciprocal axes of the conventional cell.", "The remaining notes are on the crystal's structure and ground state.", "The gap of an oxide of Zn, Cd, In or tetravalent Sn in r²SCAN+rVV10 is often half the real one."], "caution": "Some of these results are doubtful; see the notes after them.", "structure": {"cell": {"a": 7.112, "b": 4.268, "c": 8.942, "beta": 108.22}, "sites": [["Ba", "2e", 0.1951, 0.25, 0.3864], ["Ba", "2e", 0.2118, 0.25, 0.9636], ["Zn", "2e", 0.5296, 0.25, 0.7511], ["Ge", "2e", 0.653, 0.25, 0.2947], ["O", "2e", 0.8272, 0.25, 0.8352]], "relaxed_in": "r²SCAN+rVV10", "starting_structure": "a calculated one from the Alexandria database"}, "values": {"conductivity_W_per_m_K": 1.5, "conductivity_by_axis_W_per_m_K": {"a": 1.4, "b": 1.8, "c": 1.2}, "principal_conductivities_W_per_m_K": [1.2, 1.5, 1.8], "isotopically_pure_conductivity_W_per_m_K": 1.5, "conductivity_in_100_nm_grains_W_per_m_K": 1.1, "conductivity_by_axis_within_one_100_nm_grain_W_per_m_K": {"a": 0.96, "b": 1.5, "c": 0.87}, "frequency_below_which_heat_is_carried_in_100_nm_grains_cm-1": {"50%": 44, "90%": 105}, "percent_of_heat_by_the_lowest_three_branches_in_100_nm_grains": 64, "lattice_thermal_diffusivity_mm2_per_s": 0.98, "isochoric_heat_capacity_MJ_per_m3_K": 1.53, "heat_carriers": {"median_free_path_nm": 23, "median_speed_km_per_s": 2.0, "median_lifetime_ps": 9.5, "percent_of_heat_capacity_that_carries_half_the_heat": 0.74}, "frequency_below_which_heat_is_carried_cm-1": {"50%": 35, "90%": 90}, "percent_of_heat_by_frequency_cm-1": {"0 to 20": 20, "20 to 40": 37, "40 to 60": 19, "60 to 80": 10, "80 to 100": 6, "100 to 120": 2, "120 to 140": 2, "over 140": 4}, "percent_of_heat_by_branch": {"1": 24, "2": 26, "3": 23, "4": 4, "5": 2, "6": 2, "7 to 30": 19}, "modes_that_carry_the_most_heat": [{"branch": 3, "at": "q = (1/9, 0, 0)", "equivalent_wavevectors": 2, "frequency_cm-1": 22, "speed_km_per_s": 3.9, "lifetime_ps": 50, "percent_of_heat": 3.4}, {"branch": 2, "at": "q = (1/9, 0, 0)", "equivalent_wavevectors": 2, "frequency_cm-1": 12, "speed_km_per_s": 2.2, "lifetime_ps": 120, "percent_of_heat": 2.6}, {"branch": 3, "at": "q = (1/9, 0, −1/7)", "equivalent_wavevectors": 2, "frequency_cm-1": 24, "speed_km_per_s": 3.6, "lifetime_ps": 41, "percent_of_heat": 2.6}, {"branch": 1, "at": "q = (0, 0, 1/7)", "equivalent_wavevectors": 2, "frequency_cm-1": 12, "speed_km_per_s": 2.3, "lifetime_ps": 89, "percent_of_heat": 2.2}, {"branch": 3, "at": "q = (0, 0, 1/7)", "equivalent_wavevectors": 2, "frequency_cm-1": 20, "speed_km_per_s": 3.7, "lifetime_ps": 34, "percent_of_heat": 2.2}, {"branch": 2, "at": "q = (0, 1/15, 1/7)", "equivalent_wavevectors": 4, "frequency_cm-1": 18, "speed_km_per_s": 2.4, "lifetime_ps": 49, "percent_of_heat": 2.2}, {"branch": 1, "at": "q = (0, 1/15, 0)", "equivalent_wavevectors": 2, "frequency_cm-1": 11, "speed_km_per_s": 2.1, "lifetime_ps": 94, "percent_of_heat": 1.9}, {"branch": 3, "at": "q = (1/9, 1/15, 0)", "equivalent_wavevectors": 4, "frequency_cm-1": 29, "speed_km_per_s": 3.8, "lifetime_ps": 16, "percent_of_heat": 1.9}], "heat_capacity_weighted_anharmonic_linewidth_percent_of_frequency": 4.4, "cubic_forces_at_classical_thermal_displacements_percent_of_harmonic": 23, "four_phonon_percent_of_heat_carrying_phonons_scattering": 13, "tunnelling_percent_of_conductivity": 10}, "ground_state": {"method": "r²SCAN+rVV10", "program": "dft", "energy_above_hull_meV_per_atom": 92, "magnetic_order": "none"}, "notes_on_the_results": {"notes": ["The direction of the lowest principal value lies 11° from c.", "The conductivity would be 17% higher without four-phonon scattering, and unchanged in the relaxation-time approximation.", "Our own correction for the longest sound waves, which phono3py's mesh samples poorly, gives 13% of the conductivity.", "The grains' walls are taken to scatter every phonon. The conductivity in grains includes 0.16 W/(m K) of tunnelling, which was calculated again with the walls' scattering added to the modes' widths. The values by axis within one grain include tunnelling.", "Tunnelling isn't calculated again for the mean values without four-phonon scattering and with one isotope of each element, but is held at 0.16 W/(m K).", "By the fitted force constants, the lowest optical mode at Γ is 55 cm⁻¹, moving the atoms mostly along b, with 97% of its kinetic energy on Ba (93% on Ba1); and the lowest mode of the waves that double the cell, at q = (1/2, 0, 1/2), is 36 cm⁻¹, moving the atoms mostly along b, with 75% of its kinetic energy on Ba (52% on Ba1 and 24% on Ba2), 13% on Zn and 10% on Ge. Under 40 cm⁻¹ the fit can be off by tens of cm⁻¹, and can hide a weak instability. A mode can be low because its atoms are heavy, so these shares needn't show which atom is held most loosely.", "At 300 K its phonons are strongly damped. Heat then also shifts their frequencies, which is left out, and can change the value by a third or more.", "A separate calculation of its harmonic spectrum, by frozen waves, found no imaginary mode at its own wavevectors."]}, "run_times": {"this_property": ["Drawing of randomly displaced supercells: 2 s on 4 vCPUs (AMD EPYC).", "r²SCAN+rVV10 single point, 146 runs: from 14 s (40 atoms, 18 k-points) to 93 s (50 atoms, 40 k-points) on 16 vCPUs, summing to 92 min.", "r²SCAN DFPT permittivity and Born charges with their ground state (10 atoms, 144 k-points, further k-points of its own for the field's response): 5.4 min on 16 vCPUs (Intel Xeon).", "phono3py and FourPhonon, phonon Boltzmann transport with three-phonon scattering and randomly sampled four-phonon processes, after a fit of force constants to given forces (10 atoms, 945 three-phonon q-points): 5.8 min on 16 vCPUs (AMD EPYC).", "Together these used 28 vCPU-hours."]}}